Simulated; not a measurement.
{"formula": "YNi4In", "space_group": "F-43m", "property": "surface energy and work function", "of": {"face": "(1 1 1)", "terminations": ["half a plane of In, with Ni at 0.49 Å beneath it as cut", "half a plane of In, with 3 Ni at 1.51 Å beneath it as cut"]}, "method": {"name": "r²SCAN on a slab", "program": "dft", "known_error": "In our r²SCAN tests, work functions were 0.2 eV too low on average and up to 0.7 (37 faces of 16 crystals), and five elements' mean surface energies within 21% of measurement; compounds' are untested."}, "notes": ["The slab has no spin, so any moment that Ni would take up at the face is left out.", "The surface stress is rough: in our test on one face of a metal, it went from 0.8 to 1.9 N/m with the mesh and the thickness.", "The cut leaves half of one plane on each side, and a face that ends in a whole plane can have very different values.", "The cut breaks 28.4 Ni–In (2.89 Å), 14.2 Ni–Ni (2.45 Å), 14.2 Y–Ni (2.90 Å) and 9.5 Y–In (3.03 Å) bonds per nm², for the two new faces together.", "The slab's two sides differ, so its energy and stress are their means, and any pair of numbers is in the order of the terminations.", "The slab is bare and stoichiometric. A learned potential (PET-OMat) chose its cut and starting positions, from which r²SCAN relaxed it, with its middle held. A reconstruction may have been missed, and no other thickness was tried."], "structure": {"cell": {"a": 6.989}, "sites": [["Y", "4a", 0, 0, 0], ["Ni", "16e", 0.6238, 0.6238, 0.6238], ["In", "4c", 0.25, 0.25, 0.25]], "relaxed_in": "r²SCAN", "starting_structure": "a calculated one from the Materials Cloud three-dimensional crystals database, as copied in the data set Massive Atomic Diversity", "slab": {"atoms": 48, "thickness_A": 16.1, "surface_cell": {"a": 4.94, "b": 8.56, "gamma": 90.0}}}, "values": {"mean_surface_energy_J_per_m2": 1.76, "work_function_eV": [3.98, 4.28], "mean_tensile_surface_stress_averaged_over_directions_N_per_m": 1.9, "outer_atoms_move_out_from_slab_middle_A": [{"In": -0.06}, {"In": -0.15}]}, "ground_state": {"method": "r²SCAN", "program": "dft", "energy_above_hull_meV_per_atom": 0, "magnetic_order": "none"}, "notes_on_the_results": {"notes": ["Another cut of this face gives 1.77 J/m², as the mean of its two sides."]}, "run_times": {"this_property": ["The learned potential PET-OMat, first guess at the structure, which DFT may not use (6 atoms): 7 s on 4 vCPUs (AMD EPYC).", "The learned potential PET-OMat, screening and relaxations of candidate slabs, 3 runs (at most 112 atoms): from 64 s (1 face) to 2.6 min (7 faces) on 16 vCPUs, summing to 5.0 min.", "r²SCAN relaxation in a fixed cell, 6 runs (cell with vacuum): from 13 s (24 atoms, 64 k-points, 4 steps) to 3.3 min (48 atoms, 40 k-points, 4 steps) on 16 vCPUs, summing to 9.4 min.", "r²SCAN single point, 8 runs: from 21 s (12 atoms, 1,216 k-points) to 2.6 min (12 atoms, 1,309 k-points) on 16 vCPUs, summing to 8.9 min.", "r²SCAN single point, 3 runs (6 atoms): from 2.1 min (2,057 k-points) to 3.9 min (2,376 k-points) on 4 vCPUs (Intel Xeon), summing to 8.3 min.", "Together these used 6.8 vCPU-hours.", "These runs were for 6 cuts of its faces together."]}}